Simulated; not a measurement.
{"formula": "Y2(CN2)3", "space_group": "C2/m", "property": "point defect", "of": {"defect": "Ca on Y's site"}, "method": {"name": "r²SCAN supercell at one k-point, searched from several starting structures in PBEsol, relaxed in VASP, given its energies by single points in our DFT code, corrected for its size, and set against HSE06's band edges", "program": "VASP 6.6.1 for the supercells' structures, with our DFT code for their energies, our DFT code for the band edges and the permittivity, and pydefect 0.10.1 for the correction", "known_error": "Twenty-four acceptors' levels were 0.26 eV from measured ones on average, and mostly too deep, and localised holes were up to 0.8 eV too deep; formation energies were 0.5 eV off for Schottky and Frenkel pairs, nearly all in halides, and a like calculation of neutral oxygen vacancies was 0.8 eV off. All those tests but the oxygen vacancies' had VASP's energies for the supercells, and not our DFT code's. The cells weren't relaxed again in our DFT code, which would usually change the energies only slightly. A capture's relaxation and emission peak are more sensitive to that."}, "notes": ["Charges from +1 to −1 were calculated, in a supercell of 66 atoms whose images lie 10.1 Å apart. There, at one mean-value k-point, away from Γ, VASP relaxed five defect structures with PBEsol, and then, with r²SCAN, the best at each charge that the defect held. A relaxation stops, often at its first step in the second functional, once it is predicted to gain under 4 meV more in the first or 8 meV in the second, and that gain is counted. One that runs out of steps may have up to 50 meV left. The size correction (after Kumagai and Oba) uses a static permittivity of 7.9 to 15.9 by axis.", "The remaining notes are on the crystal's structure and ground state.", "The gap in r²SCAN is typically 20 to 30% too narrow, by our tests."], "caution": "Some of these results are doubtful; see the notes after them.", "values": {"host_band_gap_eV": 3.57, "stable_charges": [0, -1], "further_charges_may_be_stable": true, "transition_levels": [{"charges": "0/-1", "above_valence_band_eV": 0.91, "below_conduction_band_eV": 2.66, "kind": "hole localised at the defect"}], "formation_energy_with_fermi_level_at_valence_band_top_eV": {"0": 1.97, "-1": 2.87}, "formation_energy_with_fermi_level_in_mid_gap_eV": 1.09, "growth_for_these_energies": {"chemical_potentials_from_elements_at_0_K_eV": {"Ca": -2.88, "Y": -3.31}, "in_equilibrium_with": ["elemental C", "solid YN from the Materials Project", "solid CaCN₂ from the Materials Project"]}, "unpaired_electrons": {"0": 1, "-1": 0}, "capture_of_a_carrier": {"charge_before": 0, "captures": "electron", "zero_phonon_line_eV": 2.66, "relaxation_energy_eV": 0.61, "mean_phonon_energy_meV": 52, "huang_rhys_factor": 11.6, "classical_barrier_to_nonradiative_capture_eV": 1.73, "emission_peak_if_radiative_eV": 2.05, "emission_width_at_300_K_eV": 0.48}}, "structure": {"cell": {"a": 14.299, "b": 3.779, "c": 5.22, "beta": 95.95}, "sites": [["Y", "4i", 0.1342, 0, 0.5704], ["C", "2a", 0, 0, 0], ["C", "4i", 0.3284, 0, 0.9057], ["N", "4i", 0.0118, 0, 0.2354], ["N", "4i", 0.31, 0, 0.6682], ["N", "4i", 0.3434, 0, 0.1377]], "relaxed_in": "r²SCAN", "starting_structure": "a calculated one from the Materials Cloud three-dimensional crystals database, as copied in the data set Massive Atomic Diversity"}, "ground_state": {"method": "r²SCAN", "program": "our DFT code", "energy_above_hull_meV_per_atom": 0, "magnetic_order": "none"}, "notes_on_the_results": {"notes": ["Aligned by the mean electrostatic potential, HSE06's valence-band top lies 0.47 eV below r²SCAN's, and its conduction-band bottom 0.31 eV above r²SCAN's, whose gap is 2.79 eV with the supercell's settings. Unless it is said below, a deep level stays put while those edges move, so its depth changes by that edge's shift.", "The formation energies and levels are from single points in our DFT code with r²SCAN, at the same k-point, on the structures that VASP relaxed: the perfect cell's and the defect's at a charge of −1, and also as the trapped hole distorts it. The elements' energies are our DFT code's too, as the chemical potentials are. The structures, the spins, the orbitals that decide which states count and the relaxation that follows a capture are VASP's. So are r²SCAN's own gap and band edges above, and the energy by which the perfect crystal traps a carrier, which therefore compares only roughly with the energies here.", "At the level (0/−1) the hole is localised on and around one N (one with 1 C, 1 Ca and 1 Y neighbours). Its energy is taken from the orbital that it empties, in the distorted cell with that orbital filled, since r²SCAN would spread it out, and moves with the valence-band top from r²SCAN to HSE06. It isn't known whether the defect can turn positive, since no starting structure put a second hole into the first one's distortion.", "At a charge of −1, it has 7 N at 2.42 to 2.58 Å, where Y had 7 N at 2.34 to 2.51 Å. At a charge of 0 the defect has the localised hole. 35% of its orbital is on one N, with 41% in all on two more N, up to 5.2 Å away. The first N's bond to C, of 1.22 Å, hardly changes, its bond to Y, of 2.36 Å, lengthens by 0.10 Å, and its bond to Ca, of 2.42 Å, lengthens by 0.06 Å.", "By these energies the crystal can't form from N₂ at 1000 K and 1 bar (−1.03 eV for N), so the growth that needs the least of that gas is taken, whether or not it is the best.", "At a charge of 0 the defect can capture an electron from the conduction-band bottom, which frees 2.66 eV. The atoms then move, by 1.8 amu^½ Å in mass-weighted distance, and give 0.61 eV to phonons, so the emission peaks at 2.05 eV. Of that relaxation, 0.31 eV is the correction for the cell's size, mostly for the ions' polarisation beyond it. The motion and its forces are only those within the cell. By the forces that set off that motion, the phonons' mean energy is 52 meV, and so the Huang–Rhys factor is 12. That makes the band 0.42 eV wide at half its height in the cold, and 0.48 eV at 300 K. The two states' parabolas cross 1.7 eV up, which is the classical barrier to capture without light. Any error in HSE06's gap passes into these energies. Stiff modes rule the phonons' mean energy, so the Huang–Rhys factor is a lower bound. In our tests in GaN, this method's emission peaks were 0.15 to 0.9 eV too low.", "By this method a hole also traps itself in the perfect crystal, by 0.38 eV, so no more than the rest of its depth binds it to the defect.", "With the Fermi level less than 0.70 eV below the conduction-band bottom its energy is below zero, so it would form until it had pushed the Fermi level back.", "Only the nearest neighbours are listed, so longer bonds may be left out. HSE06 often makes so wide a gap too narrow, by a few tenths of an eV or, in the widest, by over 2 eV, so levels may lie further from one edge or both than is given, and one just inside the true gap may be missed. The edges' error also passes into the formation energies of charged states, and of those with a shallow or localised carrier."]}, "run_times": {"this_property": ["Our DFT code, r²SCAN single point, 4 runs: from 6 s (11 atoms, 72 k-points) to 28 s (66 atoms, 1 k-point) on 4 vCPUs (Intel Xeon), summing to 65 s.", "Our DFT code, HSE06 single point with band energies (11 atoms, 72 k-points, bands at 3 k-points): 37 s on 16 vCPUs (AMD EPYC).", "Our DFT code, r²SCAN single point with band energies, 2 runs (11 atoms, 162 k-points): 7 s (bands at 16 k-points) and 8 s (bands at 4 k-points) on 4 vCPUs.", "Our DFT code, r²SCAN DFPT Γ-point phonons, permittivity and Born charges with their ground state (11 atoms, 135 k-points, further k-points of its own for the field's response): 19 s on 16 vCPUs (AMD EPYC).", "pydefect, finite-size charge corrections, 13 runs: 2 to 4 s each on 4 vCPUs (Intel Xeon), summing to 34 s.", "Its runs, timed or not, include those on the perfect crystal, and any on an element, but not those behind its hull of competing phases."]}}